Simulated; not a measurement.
{"formula": "Ca2PtO4", "space_group": "Imma", "property": "refractive index and optical absorption", "method": {"name": "r²SCAN by independent particles, moved to HSE06's gap, without excitons, local fields, phonons or spin–orbit coupling", "program": "dft", "known_error": "In our tests on 54 crystals with direct gaps over 1.2 eV, it missed the refractive index measured below the gap by 3% on average, while Abbe numbers were about a quarter too high, and absorption near the edge was often only half the measured."}, "notes": ["If p, d or f levels of Pt form a band edge, spin–orbit coupling mixes them, which can brighten a weak or forbidden transition, though not one that parity forbids, and can shrink the spread between polarisations.", "If this gap lies between the filled and the empty d levels of Pt, excitations within that shell can absorb light far below it.", "The onsets share the error of HSE06's gap. We have no test on such crystals, and in our tests on nine compounds of Pd, Pt or Ir without moments, none an oxide, fluoride or chloride, HSE06 missed the measured gap by 0.3 eV on average, either way.", "Coordinates of k are in the reciprocal axes of the conventional cell.", "The remaining notes are on the crystal's structure and ground state.", "In our tests on compounds of Rh, Ir, Pd, Pt or Au with oxygen or a halogen, the gap in r²SCAN was typically 30 to 50% narrower than HSE06's, which may itself be too wide."], "caution": "The crystal's structure or ground state is in some doubt; see the notes after the results.", "structure": {"cell": {"a": 6.401, "b": 6.583, "c": 9.351}, "sites": [["Ca", "4a", 0, 0, 0], ["Ca", "4e", 0, 0.25, 0.6105], ["Pt", "4c", 0.25, 0.25, 0.25], ["O", "8h", 0, 0.0512, 0.2529], ["O", "8i", 0.24, 0.25, 0.0324]], "relaxed_in": "r²SCAN", "starting_structure": "a guess, made by putting other elements into another crystal's structure, and relaxing or resizing it with learned potentials"}, "values": {"refractive_index_at_long_wavelengths": 2.08, "electronic_permittivity": 4.32, "refractive_index_at_589_nm": 2.15, "refractive_index_at_589_nm_by_polarisation": {"along a": 2.26, "along b": 2.03, "along c": 2.15}, "birefringence_at_long_wavelengths": 0.204, "birefringence_at_589_nm": 0.231, "abbe_number": 19, "onset_of_direct_absorption_at_1_per_μm_eV": 3.06, "onset_above_band_gap_eV": 0.35, "onset_of_direct_absorption_at_10_per_μm_eV": 4.39, "direct_absorption_at_589_nm_per_μm": 0, "efficiency_of_an_ideal_solar_cell_0.5_μm_thick_by_direct_absorption_percent": 3.3}, "ground_state": {"method": "r²SCAN", "program": "dft", "energy_above_hull_meV_per_atom": 94, "magnetic_order": "none"}, "notes_on_the_results": {"notes": ["Every transition is moved up by 1.24 eV, which makes the least direct gap 2.88 eV, as in HSE06. The band gap in HSE06 is 2.72 eV, and without phonons nothing is absorbed between the two.", "The transition across r²SCAN's least direct gap, at the zone-boundary point k = (0, 0, 1), is forbidden or nearly so: its Kane energy 2|p|²/m is under 0.01 eV. The first transition at that point whose mean Kane energy is 1 eV or more lies 2.63 eV higher.", "Some polarisation reaches 1 per μm at 3.04 eV, and at 3.40 eV all of them do, a spread of 0.35 eV. By axis, it is first reached at 3.40 eV along a, 3.20 eV along b and 3.04 eV along c.", "Up to 10 eV, the mean ε₂, smoothed by 0.1 eV, has peaks of 0.43 at 3.5 eV, 6.3 at 6.0 eV and 11 at 7.0 eV.", "Sunlight (AM1.5G) offers 3.8 mA/cm² above the band gap of 2.72 eV, of which a film 500 nm thick on a mirror, with no reflection at its front, absorbs 1.5 by direct transitions. With only the radiative loss of a perfect absorber with that gap, a film's efficiency would be 3.3%.", "The remaining notes are on the crystal's structure and ground state.", "The crystal lies 94 meV per atom above another structure of this formula, one from OQMD in space group Pbam."]}, "run_times": {"this_property": ["HSE06 single point with band energies (14 atoms, 75 k-points, bands at 7 k-points): 24 s on 16 vCPUs (AMD EPYC).", "r²SCAN single point with independent-particle optics (14 atoms, 108 k-points, 54-point k-mesh for the optics, 135 bands, k·p interpolation between the k-points): 59 s on 4 vCPUs (Intel Xeon).", "r²SCAN single point with independent-particle optics (14 atoms, 108 k-points, 1 k-point for the optics, 51 empty bands): 18 s on 4 vCPUs (Intel Xeon).", "Together these used 12 vCPU-minutes."]}}